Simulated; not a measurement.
{"property": "energy of a planar fault", "host": "AlAs", "host_structure": "zinc-blende", "fault": "shifted antiphase boundary on (1 1 0)", "series": ["The shifted antiphase boundary on (1 1 0) in zinc-blende crystals", "Planar faults in zinc-blende AlAs"], "definition": "The energy is the excess over the perfect crystal, for each unit of the fault's area. The two elements change places across the boundary, and one side is shifted by 1/4[1 -1 2], so that as built no like atoms bond. As it relaxed, its two sides moved 0.4 Å sideways from the ideal structure's.", "method": "r²SCAN, with plane waves and PAW, in a periodic cell of 60 atoms with no vacuum, and two boundaries in its 61 Å. The learned potential PET-MAD relaxed 4 shaken starts, and 4 in cells doubled in the plane. r²SCAN relaxed the ideal structure, the potential's lowest and a shake of the best, with the atoms and the cell's third vector free. No atom was added or removed. The plane waves faded out smoothly about a cutoff of 390 eV, with Gaussian smearing of 0.01 eV, and energies are taken to zero width. It was relaxed on 7×5×1 k-points, and its energy is on 12×8×1. The DFT code's search for lower electronic states ran on each final structure, and included magnetic ones. HSE06, PBEsol and LDA repeated it as single points on r²SCAN's structures, at 300, 300 and 300 eV. The structures were scaled by 0.999 for PBEsol and 0.991 for LDA, which brings the pure host to that functional's own volume. HSE06 took the coarser mesh, and its energies add r²SCAN's change from that to the finer one. TASK gave band edges alone. There is no spin–orbit coupling, and no vibration or temperature. Neighbours are listed out to 3.00 Å, or to 1.22 times the nearest one's distance if that is more.", "known_errors": "Boundaries of this sort haven't been checked against measurements. Cells half as long again moved 14 faults' energies by 1.2 mJ/m² (0.5%) on average, and at most by 9 (2.5%). A search with about three times the starts changed none of 19 boundaries drawn at random.", "fault_energy_mJ_per_m2": {"r2SCAN": 631, "HSE06": 618, "PBEsol": 585, "LDA": 621}, "agreement": "The methods agree on the sign. They span 46, or 7% of their mean size.", "band_edges": {"about": "These are one-electron levels of the repeated cell, with no exciton. Each shift is from the perfect crystal's edge, aligned by the atoms' potentials midway between faults, and a narrowing over the gap means that the bands overlap. r²SCAN looked for the edges at the crystal's valleys and along lines of the plane's zone, and the other functionals took its best k-points, which are in the cell's first two reciprocal vectors. A share is a level's within 4 Å of a fault's middle, where 27% of the atoms lie. A level that the fault binds weakly or repels depends on the faults' spacing. A shift away from the gap comes from the repetition, and a lone fault has none. Against 12 measured falls of an exciton's energy at stacking faults, HSE06's narrowing had a median error of 23% (0.03 eV). It was within 15% for six of seven faults in 4H-SiC and 78% too large for the (4,1) fault, and 31 to 52% too small in GaN, ZnO and GaAs. Other boundaries' levels weren't checked. Cells half as long again moved five narrowings by 0.02 eV (14%) on average, and more than doubled 3C-SiC's, which is polar.", "HSE06": {"perfect_gap_eV": 2.088, "narrowing_eV": 0.187, "last_filled_level": {"shift_eV": 0.217, "share_near_a_fault": 0.94, "k_in_the_plane": [0.0, 0.0]}, "first_empty_level": {"shift_eV": 0.03, "share_near_a_fault": 0.2, "k_in_the_plane": [0.0, 0.0]}}, "r2SCAN": {"perfect_gap_eV": 1.812, "narrowing_eV": 0.183, "last_filled_level": {"shift_eV": 0.209, "share_near_a_fault": 0.94, "k_in_the_plane": [0.0, 0.0]}, "first_empty_level": {"shift_eV": 0.026, "share_near_a_fault": 0.21, "k_in_the_plane": [0.0, 0.0]}}, "TASK": {"perfect_gap_eV": 2.463, "narrowing_eV": 0.198, "last_filled_level": {"shift_eV": 0.224, "share_near_a_fault": 0.95, "k_in_the_plane": [0.0, 0.0]}, "first_empty_level": {"shift_eV": 0.027, "share_near_a_fault": 0.2, "k_in_the_plane": [0.0, 0.0]}}, "agreement_on_the_narrowing": "The methods agree on the sign. They span 0.015, or 8% of their mean size."}, "at_the_fault_r2SCAN": {"energy_for_each_cell_of_the_plane_meV": 897.8, "area_of_that_cell_ang2": 22.8, "on_the_coarser_mesh_mJ_per_m2": 631, "expansion_along_the_normal_ang": 0.291, "nearest_inequivalent_atoms": [{"element": "Al", "height_ang": -5.17, "neighbours_ang": "4 As at 2.457", "bader_charge_e": 2.11}, {"element": "As", "height_ang": -5.16, "neighbours_ang": "2 Al at 2.456, 2 Al at 2.461", "bader_charge_e": -2.11}, {"element": "As", "height_ang": -3.19, "neighbours_ang": "3 Al at 2.435, 1 Al at 2.457", "bader_charge_e": -2.13}, {"element": "Al", "height_ang": -3.16, "neighbours_ang": "1 As at 2.431, 2 As at 2.436, 1 As at 2.461", "bader_charge_e": 2.13}, {"element": "Al", "height_ang": -1.25, "neighbours_ang": "1 As at 2.432, 2 As at 2.459, 1 As at 2.486", "bader_charge_e": 2.1}, {"element": "As", "height_ang": -1.18, "neighbours_ang": "1 Al at 2.431, 2 Al at 2.459, 1 Al at 2.486", "bader_charge_e": -2.1}]}, "starts_on_the_coarser_mesh_r2SCAN": [{"start": "the ideal structure", "atoms": 60, "energy_mJ_per_m2": 630, "sideways_move_from_the_ideal_ang": 0.43, "ended": "as the one given"}, {"start": "the potential's lowest", "atoms": 60, "energy_mJ_per_m2": 630, "sideways_move_from_the_ideal_ang": 0.43}, {"start": "a shake of the best", "atoms": 60, "energy_mJ_per_m2": 630, "sideways_move_from_the_ideal_ang": 0.43}], "perfect_crystal_r2SCAN": {"space_group": "F-43m (216)", "unstrained_cell_to_which_the_indices_refer": {"a_ang": 5.679, "b_ang": 5.679, "c_ang": 5.679, "alpha": 90.0, "beta": 90.0, "gamma": 90.0}, "bulk_modulus_at_fixed_shape_and_sites_GPa": 76, "unstrained_gap_eV": 1.81, "atoms": [{"element": "Al", "neighbours_ang": "4 As at 2.459", "bader_charge_e": 2.11}, {"element": "As", "neighbours_ang": "4 Al at 2.459", "bader_charge_e": -2.11}]}, "structure_r2SCAN": {"space_group": "Pmmn (59)", "cell_ang": [[4.016, 0.0, 0.0], [0.0, 5.679, 0.0], [0.0, 0.0, 60.814]], "atoms_ang": ["Al 2.008 3.053 0.703", "As 0.000 4.473 0.704", "Al 0.000 0.214 2.712", "As 2.008 1.634 2.710", "Al 2.008 3.053 4.718", "As 0.000 4.473 4.721", "Al 0.000 0.213 6.730", "As 2.008 1.632 6.723", "Al 2.008 3.058 8.725", "As 0.000 4.472 8.741", "Al 0.000 0.236 10.735", "As 2.008 1.615 10.714", "Al 2.008 3.091 12.647", "As 0.000 4.508 12.717", "As 2.008 2.590 15.082", "Al 0.000 4.008 15.152", "As 0.000 -0.196 17.085", "Al 2.008 1.183 17.064", "As 2.008 2.626 19.058", "Al 0.000 4.041 19.074", "As 0.000 -0.213 21.076", "Al 2.008 1.207 21.068", "As 2.008 2.626 23.078", "Al 0.000 4.045 23.081", "As 0.000 -0.214 25.088", "Al 2.008 1.206 25.087", "As 2.008 2.626 27.095", "Al 0.000 4.045 27.096", "As 0.000 -0.213 29.103", "Al 2.008 1.206 29.103", "As 2.008 2.626 31.111", "Al 0.000 4.045 31.110", "As 0.000 -0.214 33.118", "Al 2.008 1.206 33.119", "As 2.008 2.626 35.128", "Al 0.000 4.045 35.125", "As 0.000 -0.213 37.130", "Al 2.008 1.207 37.138", "As 2.008 2.626 39.148", "Al 0.000 4.041 39.132", "As 0.000 -0.196 41.121", "Al 2.008 1.183 41.142", "As 2.008 2.590 43.124", "Al 0.000 4.008 43.054", "Al 2.008 3.091 45.559", "As 0.000 4.508 45.489", "Al 0.000 0.236 47.471", "As 2.008 1.615 47.492", "Al 2.008 3.058 49.481", "As 0.000 4.472 49.465", "Al 0.000 0.213 51.476", "As 2.008 1.632 51.483", "Al 2.008 3.053 53.488", "As 0.000 4.473 53.485", "Al 0.000 0.214 55.494", "As 2.008 1.634 55.496", "Al 2.008 3.053 57.503", "As 0.000 4.473 57.502", "Al 0.000 0.214 59.510", "As 2.008 1.633 59.510"]}, "run_times": ["r²SCAN relaxation of the perfect crystal, in the DFT code (2 atoms): 7 s on 8 vCPUs (AMD EPYC).", "a search of a boundary's structures on the learned potential PET-MAD (60 atoms): 47 s on 16 vCPUs (AMD EPYC).", "r²SCAN relaxation of a fault, with single points of it and of the perfect crystal, in the DFT code (60 atoms): 1,243 s on 16 vCPUs (Intel Xeon).", "HSE06 single points on r²SCAN's structures, in the DFT code (60 atoms): 2,000 s on 16 vCPUs (Intel Xeon).", "PBEsol search for the perfect crystal's volume, in the DFT code (2 atoms): 4 s on 8 vCPUs (AMD EPYC).", "PBEsol single points on r²SCAN's structures, in the DFT code (60 atoms): 230 s on 16 vCPUs (Intel Xeon).", "LDA search for the perfect crystal's volume, in the DFT code (2 atoms): 10 s on 8 vCPUs (Intel Xeon).", "LDA single points on r²SCAN's structures, in the DFT code (60 atoms): 484 s on 16 vCPUs (Intel Xeon).", "TASK single points on r²SCAN's structures, in the DFT code (60 atoms): 248 s on 16 vCPUs (AMD EPYC)."]}